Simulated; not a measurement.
{"formula": "Cd4TeSe2S", "space_group": "I-42m", "property": "phonon spectrum", "method": {"name": "harmonic phonons by finite displacements in r²SCAN+rVV10", "program": "The DFT code for the forces and phonopy 4.13 for the interpolation, with our own scripts for the force constants and sums", "known_error": "In our tests of r²SCAN on insulators without moments, the highest optical frequency at Γ, without any longitudinal shift, was typically 1.3% from the measured one (91 crystals) and the entropy at 298 K 1.2% (62), with nine in ten within about 6 and 4%, but one soft polar mode was 30% too low."}, "notes": ["The force constants are from frozen waves at 4 distinct wavevectors, on a superlattice that is at least 12 Å across.", "The LO–TO splitting is from Born charges and ε∞ found by perturbation theory with r²SCAN.", "The optical frequencies at Γ are without the shift of the longitudinal modes.", "The sums over the modes are given whether or not the crystal survives to each temperature, and leave out anharmonicity and thermal expansion.", "An instability between the calculated wavevectors could be missed, as could a weak one to a uniform strain.", "The Debye temperature is that of a Debye spectrum with the same mean frequency, and can lie far from the usual one, which rests on the sound waves.", "The dispersion's lines are in the reciprocal axes of the conventional cell, and run from Γ up to the wave that doubles the primitive cell. A point with * is interpolated, which is least sure for the lowest branches, and can make a real mode imaginary. At ζ = 0 the longitudinal modes have their shift for that direction.", "Wavevectors q are in the reciprocal axes of the conventional cell.", "The values leave out spin–orbit coupling.", "The remaining notes are on the crystal's structure and ground state.", "Without spin–orbit coupling, a narrow gap in r²SCAN+rVV10 of a compound of Sb, Te, Hg or Tl can be too wide as well as too narrow.", "With spin–orbit coupling a gap in r²SCAN+rVV10 is usually too narrow, so it needn't be nearer the real one than the gap without."], "structure": {"cell": {"a": 6.148, "c": 12.239}, "sites": [["Cd", "8i", 0.2318, 0.2318, 0.6266], ["Te", "2a", 0, 0, 0], ["Se", "4d", 0, 0.5, 0.25], ["S", "2b", 0, 0, 0.5]], "relaxed_in": "r²SCAN+rVV10", "starting_structure": "a calculated one from the Alexandria database"}, "values": {"has_imaginary_modes": false, "highest_frequency_cm-1": 285, "optical_frequencies_at_gamma_cm-1": [39, 39, 52, 52, 58, 61, 127, 128, 143, 147, 147, 147, 170, 173, 173, 179, 179, 183, 262, 262, 269], "highest_longitudinal_frequency_at_gamma_cm-1": 285, "frequencies_at_zone_boundary_cm-1": {"q = (1/2, 1/2, 0)": [30, 31, 32, 32, 36, 38, 56, 57, 108, 109, 123, 123, 150, 150, 154, 173, 173, 177, 178, 182, 189, 261, 265, 271], "q = (0, 0, 1)": [34, 34, 38, 38, 38, 41, 45, 45, 88, 90, 139, 140, 150, 150, 158, 174, 174, 178, 178, 182, 195, 261, 261, 283], "q = (1/2, 0, 1/2)": [34, 37, 43, 44, 45, 49, 58, 62, 92, 98, 118, 125, 147, 151, 156, 172, 173, 182, 183, 186, 187, 265, 270, 276]}, "dispersion_cm-1": {"(ζ, 0, 0)": {"ζ = 0": [0, 0, 0, 39, 39, 52, 52, 58, 61, 127, 128, 143, 147, 147, 154, 170, 173, 179, 179, 183, 194, 262, 269, 277], "ζ = 1/4*": [21, 26, 41, 42, 46, 49, 52, 57, 59, 122, 122, 137, 146, 149, 156, 168, 176, 178, 181, 184, 193, 264, 270, 276], "ζ = 1/2*": [34, 36, 40, 41, 47, 54, 58, 60, 86, 109, 109, 130, 146, 151, 157, 170, 175, 181, 183, 184, 189, 265, 273, 273], "ζ = 3/4*": [34, 39, 39, 42, 45, 45, 51, 52, 93, 94, 121, 135, 149, 154, 154, 174, 175, 178, 183, 184, 188, 263, 266, 279], "ζ = 1": [34, 34, 38, 38, 38, 41, 45, 45, 88, 90, 139, 140, 150, 150, 158, 174, 174, 178, 178, 182, 195, 261, 261, 283]}, "(ζ, ζ, 0)": {"ζ = 0": [0, 0, 0, 39, 39, 52, 52, 58, 61, 127, 128, 143, 147, 147, 154, 170, 173, 179, 179, 183, 194, 262, 269, 277], "ζ = 1/8*": [14, 20, 32, 39, 43, 51, 52, 57, 59, 124, 125, 140, 147, 149, 155, 170, 173, 177, 180, 184, 194, 263, 270, 276], "ζ = 1/4*": [25, 38, 38, 40, 46, 53, 53, 55, 64, 121, 121, 133, 147, 150, 156, 172, 174, 175, 181, 182, 194, 264, 270, 273], "ζ = 3/8*": [32, 33, 34, 40, 41, 42, 53, 56, 88, 121, 122, 124, 149, 150, 155, 173, 174, 176, 179, 181, 191, 262, 268, 271], "ζ = 1/2": [30, 31, 32, 32, 36, 38, 56, 57, 108, 109, 123, 123, 150, 150, 154, 173, 173, 177, 178, 182, 189, 261, 265, 271]}, "(0, 0, ζ)": {"ζ = 0": [0, 0, 0, 39, 39, 52, 52, 58, 61, 127, 128, 143, 147, 147, 153, 173, 173, 179, 179, 183, 189, 262, 262, 285], "ζ = 1/4*": [11, 11, 24, 39, 39, 51, 51, 55, 58, 127, 129, 138, 148, 148, 156, 173, 173, 179, 179, 183, 190, 262, 262, 285], "ζ = 1/2*": [21, 21, 40, 40, 45, 48, 49, 49, 54, 121, 133, 136, 148, 148, 158, 173, 173, 178, 178, 182, 192, 261, 261, 284], "ζ = 3/4*": [30, 30, 39, 39, 41, 44, 46, 46, 70, 107, 137, 139, 149, 149, 158, 174, 174, 178, 178, 182, 194, 261, 261, 283], "ζ = 1": [34, 34, 38, 38, 38, 41, 45, 45, 88, 90, 139, 140, 150, 150, 158, 174, 174, 178, 178, 182, 195, 261, 261, 283]}}, "density_of_states": {"bin_width_cm-1": 20, "percent_of_modes": [0, 13, 20, 1, 2, 6, 7, 13, 13, 12, 0, 0, 0, 12, 0]}, "mean_frequency_cm-1": 130, "mean_frequency_by_element_cm-1": {"Cd": 98, "Te": 111, "Se": 147, "S": 245}, "debye_temperature_of_the_mean_frequency_K": 250, "widest_gap_cm-1": 66, "branch_groups": [{"branches": 15, "range_cm-1": [0, 158], "kinetic_energy_percent": {"Cd": 67, "Te": 19, "Se": 11}}, {"branches": 6, "range_cm-1": [168, 195], "kinetic_energy_percent": {"Se": 72, "Cd": 27}}, {"branches": 3, "range_cm-1": [261, 285], "kinetic_energy_percent": {"S": 88, "Cd": 11}}], "zero_point_energy_meV_per_atom": 24.2, "vibrational_free_energy_meV_per_atom": {"50 K": 22, "100 K": 15, "200 K": -12, "298 K": -51, "600 K": -214, "1000 K": -489}, "vibrational_entropy_J_per_K_mol_atoms": {"50 K": 8.6, "100 K": 18.8, "200 K": 33.2, "298 K": 42.5, "600 K": 59.6, "1000 K": 72.2}, "isochoric_heat_capacity_J_per_K_mol_atoms": {"50 K": 11.0, "100 K": 18.2, "200 K": 22.7, "298 K": 23.9, "600 K": 24.7, "1000 K": 24.8}, "isochoric_specific_heat_at_298_K_J_per_g_K": 0.249, "mean_on_site_force_constant_N_per_m": {"Cd": 87, "Te": 114, "Se": 116, "S": 122}, "rms_displacement_along_one_axis_at_298_K_Å": {"Cd": 0.146, "Te": 0.129, "Se": 0.127, "S": 0.125}, "rms_displacement_along_one_axis_at_0_K_Å": {"Cd": 0.048, "Te": 0.042, "Se": 0.046, "S": 0.054}, "rms_displacement_by_axis_at_298_K_Å": {"Cd": {"c": 0.146, "perpendicular to c": 0.147}, "Te": {"c": 0.132, "perpendicular to c": 0.128}, "Se": {"c": 0.128, "perpendicular to c": 0.127}, "S": {"c": 0.121, "perpendicular to c": 0.126}}}, "ground_state": {"method": "r²SCAN+rVV10", "program": "dft", "energy_above_hull_meV_per_atom": 11, "magnetic_order": "none"}, "notes_on_the_results": {"notes": ["The zone's boundary is listed only where a wave doubles the cell. The softest mode there has 61% of its kinetic energy on Cd, 21% on Te and 18% on Se."]}, "run_times": {"this_property": ["r²SCAN+rVV10 single point (8 atoms, 128 k-points): 19 s on 4 vCPUs (AMD EPYC).", "r²SCAN+rVV10 single point, 34 runs: from 10 s (8 atoms, 128 k-points) to 27 s (16 atoms, 64 k-points) on 16 vCPUs (AMD EPYC), summing to 11 min.", "r²SCAN DFPT permittivity and Born charges with their ground state (8 atoms, 5×5×5 k-mesh, 7×7×7 k-mesh for the density and further k-points of its own for the field's response): 80 s on 16 vCPUs (AMD EPYC).", "phonopy, phonon spectrum and thermal properties from given force constants (8 atoms): 3 s on 4 vCPUs (AMD EPYC).", "phonopy, phonon density of states from given force constants (8 atoms): 3 s on 4 vCPUs (AMD EPYC).", "phonopy, phonon dispersion from given force constants (8 atoms): 2 s on 4 vCPUs (AMD EPYC).", "Together these used 3.3 vCPU-hours."]}}